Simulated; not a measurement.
{"formula": "Ni6ZnB3", "space_group": "Cmc2_1", "property": "Bader charges", "method": {"name": "r²SCAN, with Bader's analysis of the density", "program": "our DFT code", "known_error": "In our tests on over 100 crystals, our DFT code's and VASP's mean charges of an element differed by 0.01 e in the median, and by about 0.3 e at most, in perchlorates, where our DFT code's match a calculation with all the electrons."}, "notes": ["Sites are numbered by element in the order of the structure's list, and are given only where an element's atoms differ by 0.05 e or more.", "A Bader charge is not an oxidation state: in a salt it's usually smaller, and in an alloy it also counts how the atoms share the space.", "Our own script averages the atoms' charges, and gives any maximum of the density on a bond between two like atoms of a non-metal or metalloid to those atoms.", "Electrons between the atoms, as in an electride, count as an atom's unless the density has a maximum there."], "structure": {"cell": {"a": 7.874, "b": 9.395, "c": 5.152}, "sites": [["Ni", "4a", 0, 0.0154, 0], ["Ni", "4a", 0, 0.2273, 0.3089], ["Ni", "8b", 0.1652, 0.461, 0.4295], ["Ni", "8b", 0.2389, 0.2968, 0.0609], ["Zn", "4a", 0, 0.2856, 0.7603], ["B", "4a", 0, 0.4092, 0.1321], ["B", "8b", 0.1899, 0.1012, 0.2336]], "relaxed_in": "r²SCAN", "starting_structure": "a calculated one from the Alexandria database"}, "values": {"mean_charges_e": {"Ni": 0.04, "Zn": 0.52, "B": -0.26}, "charges_of_unlike_sites_e": {"Ni1": 0.21, "Ni2": -0.12, "Ni3": 0.04, "Ni4": 0.03, "B1": -0.31, "B2": -0.23}, "mean_basin_volumes_Å3": {"Ni": 10.3, "Zn": 10.8, "B": 7.6}}, "ground_state": {"method": "r²SCAN", "program": "our DFT code", "energy_above_hull_meV_per_atom": 83, "magnetic_order": "none"}, "run_times": {"this_property": ["Our DFT code, r²SCAN single point with Bader charges (20 atoms, 480 k-points): 98 s on 16 vCPUs (Intel Xeon)."]}}